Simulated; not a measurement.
{"formula": "Zn4Ga4Sn", "space_group": "C2/m", "property": "Bader charges", "method": {"name": "r²SCAN, with Bader's analysis of the density", "program": "our DFT code", "known_error": "In our tests on over 100 crystals, our DFT code's and VASP's mean charges of an element differed by 0.01 e in the median, and by about 0.3 e at most, in perchlorates, where our DFT code's match a calculation with all the electrons."}, "notes": ["A Bader charge is not an oxidation state: in a salt it's usually smaller, and in an alloy it also counts how the atoms share the space.", "Our own script averages the atoms' charges, and gives any maximum of the density on a bond between two like atoms of a non-metal or metalloid to those atoms.", "Electrons between the atoms, as in an electride, count as an atom's unless the density has a maximum there.", "The values leave out spin–orbit coupling.", "The remaining notes are on the crystal's structure and ground state.", "r²SCAN puts grey tin, the reference for Sn, about 0.1 eV per atom too far below white tin, the metal (against the real difference in Mehl et al., arXiv:2010.07168). So a metal's formation energy can be about 0.1 eV too high for each Sn atom, as our fit to measured intermetallics also finds, with a wide scatter. That changes its energy above the hull only where elemental Sn is a competing phase."], "caution": "The crystal's structure or ground state is in some doubt; see the notes after the results.", "values": {"mean_charges_e": {"Zn": 0.05, "Ga": -0.07, "Sn": 0.1}, "mean_basin_volumes_Å3": {"Zn": 15.6, "Ga": 18.1, "Sn": 24.3}}, "structure": {"cell": {"a": 8.013, "b": 9.81, "c": 4.207, "beta": 105.58}, "sites": [["Zn", "4g", 0, 0.3693, 0], ["Zn", "4i", 0.3346, 0, 0.4287], ["Ga", "8j", 0.1664, 0.1991, 0.6954], ["Sn", "2a", 0, 0, 0]], "relaxed_in": "r²SCAN", "starting_structure": "a calculated one from the Alexandria database"}, "ground_state": {"method": "r²SCAN", "program": "our DFT code", "energy_above_hull_meV_per_atom": 100, "magnetic_order": "none"}, "notes_on_the_results": {"notes": ["The remaining notes are on the crystal's structure and ground state.", "The crystal's relaxation moved far from the starting structure."]}, "run_times": {"this_property": ["Our DFT code, r²SCAN single point with Bader charges (9 atoms, 540 k-points): 12 s on 16 vCPUs (AMD EPYC)."]}}